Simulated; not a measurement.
{"formula": "FeHf(SO4)3", "space_group": "Cc", "property": "orbital make-up of the electronic states", "method": {"name": "r²SCAN+U (U = 2.5 eV on Fe), with Löwdin's projections of the states", "program": "our DFT code", "known_error": "In our tests on eleven compounds of Cr to Ni, VASP's U, which acts on other orbitals than our DFT code's, gave the d states 1 to 9 points more of the valence edge, in one made the lowest empty state another band's, and moved the d states' centre up by up to 0.4 eV and the anion's p down by up to 0.6 in the five where those were compared, while another choice of orbitals often changes a share by 10 to 60% of itself."}, "notes": ["Our DFT code projects the states on free atoms' orbitals, made orthogonal by Löwdin's method, and our own script averages over energy, so counts and shares are approximate.", "A shell's centre is the mean energy of the middle 80% of its filled states, over all its element's atoms, and its marks are the means around their 10% and 90% points. Its count includes its share of the bonds, so a formally empty shell has one too.", "What a shell has below the lowest energy that is counted, as in the 2s bands of N, O and F, is left out, so its count can be short.", "Energies are from the valence-band top, and states are counted down to −12 eV. A shell may have gaps between its marks, so its centre is a mean and needn't be a level. Weight in a distant band can pull a mark far out, and the centre too.", "The U lowers the filled states of the shell that it acts on and raises the empty ones, so these figures depend on its size.", "The shares of the highest filled and the lowest empty state are means over any states that are degenerate with them. Those within 0.3 eV can differ, since a flatter band nearby can outweigh that state.", "The rest of the states lies in shells that aren't named, such as most elements' outer s, or in no orbital, as between the atoms. Most metals' empty p shells aren't projected on, so their neighbours' counts and shares take in part of that weight.", "These states are calculated without spin–orbit coupling, which would split Hf 5d.", "The remaining notes are on the crystal's structure and ground state.", "In our tests on oxides, the gap in r²SCAN with a U missed measured ones by 0.5 eV on average, and was about as often too wide as too narrow.", "r²SCAN+U can choose the wrong magnetic order, or give one to a crystal that really has none.", "With a U, an order of the d orbitals can distort a crystal far more than it really does."], "caution": "The crystal's structure or ground state is in some doubt; see the notes after the results.", "structure": {"cell": {"a": 15.127, "b": 8.747, "c": 9.151, "beta": 124.34}, "sites": [["Fe", "4a", 0, 0.2479, 0], ["Hf", "4a", 0.2153, 0.2493, 0.6226], ["S", "4a", 0.1051, 0.034, 0.805], ["S", "4a", 0.2533, 0.3986, 0.3161], ["S", "4a", 0.461, 0.0982, 0.7974], ["O", "4a", 0.024, 0.0568, 0.1564], ["O", "4a", 0.0599, 0.142, 0.8639], ["O", "4a", 0.06, 0.3222, 0.4435], ["O", "4a", 0.1573, 0.3235, 0.1753], ["O", "4a", 0.1704, 0.1181, 0.7542], ["O", "4a", 0.1842, 0.0687, 0.4541], ["O", "4a", 0.2429, 0.4317, 0.7846], ["O", "4a", 0.2646, 0.3777, 0.4887], ["O", "4a", 0.3479, 0.3454, 0.3284], ["O", "4a", 0.3705, 0.1743, 0.7933], ["O", "4a", 0.4467, 0.1211, 0.6286], ["O", "4a", 0.4652, 0.0621, 0.3382]], "relaxed_in": "r²SCAN+U (U = 2.5 eV on Fe)", "starting_structure": "a guess, made by putting other elements into another crystal's structure, and relaxing or resizing it with learned potentials"}, "values": {"filled_shells": {"Fe 3d": {"electrons_per_atom": 6.1, "centre_eV": -3.29, "lower_mark_eV": -6.5, "upper_mark_eV": -0.3}, "Hf 5d": {"electrons_per_atom": 1.6, "centre_eV": -6.67, "lower_mark_eV": -11.1, "upper_mark_eV": -3.3}, "S 3p": {"electrons_per_atom": 1.2, "centre_eV": -8.43, "lower_mark_eV": -9.6, "upper_mark_eV": -5.0}, "O 2p": {"electrons_per_atom": 4.8, "centre_eV": -5.13, "lower_mark_eV": -9.2, "upper_mark_eV": -2.6}}, "shares_within_0.3_eV_of_the_valence_band_top_percent": {"Fe 3d": 90, "O 2p": 8, "S 3p": 1, "the rest": 1}, "shares_within_0.3_eV_of_the_conduction_band_bottom_percent": {"Hf 5d": 55, "Fe 3d": 25, "O 2p": 9, "S 3p": 5, "the rest": 6}, "shares_of_the_highest_filled_state_percent": {"Fe 3d": 90, "O 2p": 8, "S 3p": 1, "the rest": 1}, "shares_of_the_lowest_empty_state_percent": {"Hf 5d": 60, "Fe 3d": 17, "O 2p": 9, "S 3p": 6, "the rest": 9}}, "ground_state": {"method": "r²SCAN+U", "program": "our DFT code", "energy_above_hull_meV_per_atom": 0, "magnetic_order": "antiferromagnetic"}, "notes_on_the_results": {"notes": ["The remaining notes are on the crystal's structure and ground state.", "The crystal's relaxation began in space group R3c with 34 atoms in the primitive cell, and didn't keep that symmetry.", "The electrons with a U may settle in several states, and this is the lowest that a search found in this cell."]}, "run_times": {"this_property": ["Our DFT code, r²SCAN+U single point with density of states (34 atoms, 4×4×4 k-mesh, 9×9×9 k-mesh for the density of states, spin-polarised): 17 min on 16 vCPUs (AMD EPYC)."]}}